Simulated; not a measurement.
{"formula": "Ba2MgIn3Al4", "space_group": "P-4m2", "property": "Bader charges", "method": {"name": "r²SCAN, with Bader's analysis of the density", "program": "our DFT code", "known_error": "In our tests on over 100 crystals, our DFT code's and VASP's mean charges of an element differed by 0.01 e in the median, and by about 0.3 e at most, in perchlorates, where our DFT code's match a calculation with all the electrons."}, "notes": ["Sites are numbered by element in the order of the structure's list, and are given only where an element's atoms differ by 0.05 e or more.", "A Bader charge is not an oxidation state: in a salt it's usually smaller, and in an alloy it also counts how the atoms share the space.", "Our own script averages the atoms' charges, and gives any maximum of the density on a bond between two like atoms of a non-metal or metalloid to those atoms.", "Electrons between the atoms, as in an electride, count as an atom's unless the density has a maximum there."], "values": {"mean_charges_e": {"Ba": 1.19, "Mg": 1.36, "In": -1.08, "Al": -0.12}, "charges_of_unlike_sites_e": {"In1": -0.92, "In2": -1.16, "Al1": 0.33, "Al2": 0.33, "Al3": -0.58}, "mean_basin_volumes_Å3": {"Ba": 28.4, "Mg": 9.1, "In": 33.5, "Al": 24.8}}, "structure": {"cell": {"a": 4.732, "c": 11.861}, "sites": [["Ba", "2g", 0, 0.5, 0.2553], ["Mg", "1a", 0, 0, 0], ["In", "1b", 0.5, 0.5, 0], ["In", "2g", 0, 0.5, 0.6315], ["Al", "1c", 0.5, 0.5, 0.5], ["Al", "1d", 0, 0, 0.5], ["Al", "2g", 0, 0.5, 0.8643]], "relaxed_in": "r²SCAN", "starting_structure": "a calculated one from the Alexandria database"}, "ground_state": {"method": "r²SCAN", "program": "our DFT code", "energy_above_hull_meV_per_atom": 46, "magnetic_order": "none"}, "run_times": {"this_property": ["Our DFT code, r²SCAN single point with Bader charges (10 atoms, 384 k-points): 32 s on 4 vCPUs (AMD EPYC)."]}}